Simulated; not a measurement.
{"formula": "Ba3V2S8", "space_group": "R-3m", "property": "infrared spectrum", "method": {"name": "r²SCAN+rVV10, from the harmonic vibrations at Γ and the Born charges, with the response to a field in r²SCAN", "program": "dft", "known_error": "In our tests of r²SCAN on 200 measured infrared and Raman lines of 41 crystals, half of the frequencies were within 1.6% and nine in ten within 7%, soft ones worst, but no intensity was compared with a measurement."}, "notes": ["By symmetry, the optical modes are 5A1g + 6Eg, seen in Raman spectra alone; 5A2u + 6Eu, seen in infrared spectra alone; and A1u + A2g, seen in neither.", "Only a few kinds of bond are examined in naming a mode's motion, so it may also stretch others.", "The lines are at their harmonic, transverse frequencies, and a negative one is imaginary. Stability away from Γ wasn't calculated. Intensities are areas, averaged over directions and for a mole of the formula as it's written. A relative one has the largest as 100, and is null where symmetry forbids the line. Brackets give the direction of the field that is absorbed. Only the main shares of the kinetic energy are given.", "The remaining notes are on the crystal's structure and ground state.", "The gap in r²SCAN+rVV10 is typically 20 to 30% too narrow, by our tests."], "caution": "Some of these results are doubtful; see the notes after them.", "structure": {"cell": {"a": 6.659, "c": 26.192}, "sites": [["Ba", "3a", 0, 0, 0], ["Ba", "6c", 0, 0, 0.2096], ["V", "6c", 0, 0, 0.4077], ["S", "6c", 0, 0, 0.3265], ["S", "18h", 0.1613, 0.8387, 0.1043]], "relaxed_in": "r²SCAN+rVV10", "starting_structure": "a calculated one from the Open Quantum Materials Database"}, "values": {"infrared_active_lines": 11, "strongest_line_cm-1": null, "as_calculated_for_the_unstable_structure": {"strongest_line_cm-1": 484, "its_intensity_km_per_mol": 2963, "total_intensity_km_per_mol": 5550, "highest_polar_longitudinal_frequency_cm-1": 554, "lines": [{"frequency_cm-1": -32, "symmetry": "Eu (⊥ c)", "relative_intensity": 5, "raman_active": false, "kinetic_energy": "Ba 57%, S 41%"}, {"frequency_cm-1": 65, "symmetry": "Eg", "relative_intensity": null, "raman_active": true, "kinetic_energy": "Ba 78%, S 18%"}, {"frequency_cm-1": 71, "symmetry": "Eu (⊥ c)", "relative_intensity": 5, "raman_active": false, "kinetic_energy": "Ba 63%, S 34%"}, {"frequency_cm-1": 75, "symmetry": "A2g", "relative_intensity": null, "raman_active": false, "kinetic_energy": "S 100%", "motion": "turns VS₄ groups"}, {"frequency_cm-1": 81, "symmetry": "A1g", "relative_intensity": null, "raman_active": true, "kinetic_energy": "Ba 79%"}, {"frequency_cm-1": 86, "symmetry": "Eg", "relative_intensity": null, "raman_active": true, "kinetic_energy": "S 78%, V 17%", "motion": "shifts VS₄ groups"}, {"frequency_cm-1": 93, "symmetry": "A1u", "relative_intensity": null, "raman_active": false, "kinetic_energy": "S 100%", "motion": "turns VS₄ groups"}, {"frequency_cm-1": 93, "symmetry": "A2u (∥ c)", "relative_intensity": 0, "raman_active": false, "kinetic_energy": "Ba 98%"}, {"frequency_cm-1": 97, "symmetry": "Eu (⊥ c)", "relative_intensity": 19, "raman_active": false, "kinetic_energy": "S 68%, Ba 25%"}, {"frequency_cm-1": 102, "symmetry": "Eg", "relative_intensity": null, "raman_active": true, "kinetic_energy": "S 75%, Ba 17%", "motion": "turns VS₄ groups"}, {"frequency_cm-1": 130, "symmetry": "A2u (∥ c)", "relative_intensity": 15, "raman_active": false, "kinetic_energy": "Ba 47%, S 37%, V 16%"}, {"frequency_cm-1": 137, "symmetry": "A1g", "relative_intensity": null, "raman_active": true, "kinetic_energy": "S 53%, V 26%, Ba 21%", "motion": "shifts VS₄ groups"}, {"frequency_cm-1": 172, "symmetry": "Eg", "relative_intensity": null, "raman_active": true, "kinetic_energy": "S 98%", "motion": "bends VS₄ groups"}, {"frequency_cm-1": 177, "symmetry": "Eu (⊥ c)", "relative_intensity": 0, "raman_active": false, "kinetic_energy": "S 89%", "motion": "bends VS₄ groups"}, {"frequency_cm-1": 211, "symmetry": "Eu (⊥ c)", "relative_intensity": 1, "raman_active": false, "kinetic_energy": "S 84%, V 16%", "motion": "bends VS₄ groups"}, {"frequency_cm-1": 213, "symmetry": "A1g", "relative_intensity": null, "raman_active": true, "kinetic_energy": "S 85%", "motion": "bends VS₄ groups"}, {"frequency_cm-1": 215, "symmetry": "A2u (∥ c)", "relative_intensity": 0, "raman_active": false, "kinetic_energy": "S 80%, V 19%", "motion": "bends VS₄ groups"}, {"frequency_cm-1": 215, "symmetry": "Eg", "relative_intensity": null, "raman_active": true, "kinetic_energy": "S 82%, V 17%", "motion": "bends VS₄ groups"}, {"frequency_cm-1": 448, "symmetry": "A1g", "relative_intensity": null, "raman_active": true, "kinetic_energy": "S 99%", "motion": "stretches V–S symmetrically"}, {"frequency_cm-1": 450, "symmetry": "A2u (∥ c)", "relative_intensity": 0, "raman_active": false, "kinetic_energy": "S 100%", "motion": "stretches V–S symmetrically"}, {"frequency_cm-1": 484, "symmetry": "Eg", "relative_intensity": null, "raman_active": true, "kinetic_energy": "V 50%, S 50%", "motion": "stretches V–S antisymmetrically"}, {"frequency_cm-1": 484, "symmetry": "Eu (⊥ c)", "relative_intensity": 100, "raman_active": false, "kinetic_energy": "S 50%, V 50%", "motion": "stretches V–S antisymmetrically"}, {"frequency_cm-1": 524, "symmetry": "A2u (∥ c)", "relative_intensity": 41, "raman_active": false, "kinetic_energy": "S 50%, V 50%", "motion": "stretches V–S antisymmetrically"}, {"frequency_cm-1": 528, "symmetry": "A1g", "relative_intensity": null, "raman_active": true, "kinetic_energy": "V 50%, S 50%", "motion": "stretches V–S antisymmetrically"}]}}, "ground_state": {"method": "r²SCAN+rVV10", "program": "dft", "energy_above_hull_meV_per_atom": 0, "magnetic_order": "none"}, "notes_on_the_results": {"notes": ["No line or strength counts as a value, since the structure is unstable.", "The Born charges, as means over directions and each element's atoms, are 3.04 for Ba, 3.06 for V and −1.91 for S. A line's dipole needn't follow from the mean Born charges, since their principal values run from 2.11 to 3.68 for Ba and from −3.71 to −0.77 for S.", "An imaginary frequency means that in r²SCAN+rVV10 the crystal would distort along that vibration. Moving the atoms along the vibration at 32i cm⁻¹ would lower the space group to Cm or C2, or further, depending on how its components are combined."]}, "run_times": {"this_property": ["r²SCAN+rVV10 finite-difference Γ-point phonons with their ground state (13 atoms, 49 k-points): 44 s on 16 vCPUs (AMD EPYC).", "r²SCAN DFPT permittivity and Born charges with their ground state (13 atoms, 49 k-points, further k-points of its own for the field's response): 29 s on 16 vCPUs (AMD EPYC).", "Together these used 19 vCPU-minutes."]}}